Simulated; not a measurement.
{"formula": "CsPtIO6", "space_group": "P312", "property": "refractive index and optical absorption", "method": {"name": "r²SCAN by independent particles, moved to HSE06's gap, without excitons, local fields, phonons or spin–orbit coupling", "program": "dft", "known_error": "In our tests on 54 crystals with direct gaps over 1.2 eV, it missed the refractive index measured below the gap by 3% on average, while Abbe numbers were about a quarter too high, and absorption near the edge was often only half the measured."}, "notes": ["If p, d or f levels of Pt and I form a band edge, spin–orbit coupling mixes them, which can brighten a weak or forbidden transition, though not one that parity forbids, and can shrink the spread between polarisations.", "If this gap lies between the filled and the empty d levels of Pt, excitations within that shell can absorb light far below it.", "The onsets share the error of HSE06's gap. We have no test on such crystals, and in our tests on nine compounds of Pd, Pt or Ir without moments, none an oxide, fluoride or chloride, HSE06 missed the measured gap by 0.3 eV on average, either way.", "Coordinates of k are in the reciprocal axes of the conventional cell.", "The remaining notes are on the crystal's structure and ground state.", "In our tests on compounds of Rh, Ir, Pd, Pt or Au with oxygen or a halogen, the gap in r²SCAN was typically 30 to 50% narrower than HSE06's, which may itself be too wide.", "With spin–orbit coupling a gap in r²SCAN is usually too narrow, so it needn't be nearer the real one than the gap without."], "caution": "Some of these results are doubtful; see the notes after them.", "values": {"refractive_index_at_long_wavelengths": 1.94, "electronic_permittivity": 3.76, "refractive_index_at_589_nm": 2.0, "refractive_index_at_589_nm_by_polarisation": {"across c": 2.07, "along c": 1.85}, "birefringence_at_long_wavelengths": 0.19, "birefringence_at_589_nm": 0.224, "abbe_number": 22, "onset_of_direct_absorption_at_1_per_μm_eV": 3.9, "onset_above_band_gap_eV": 0.09, "onset_of_direct_absorption_at_10_per_μm_eV": 4.34, "direct_absorption_at_589_nm_per_μm": 0, "efficiency_of_an_ideal_solar_cell_0.5_μm_thick_by_direct_absorption_percent": 0.1}, "structure": {"cell": {"a": 5.193, "c": 6.858}, "sites": [["Cs", "1a", 0, 0, 0], ["Pt", "1d", "1/3", "2/3", 0.5], ["I", "1f", "2/3", "1/3", 0.5], ["O", "6l", 0.3764, 0.0146, 0.656]], "relaxed_in": "r²SCAN", "starting_structure": "a calculated one from the Open Quantum Materials Database"}, "ground_state": {"method": "r²SCAN", "program": "dft", "energy_above_hull_meV_per_atom": 3, "magnetic_order": "none"}, "notes_on_the_results": {"notes": ["Every transition is moved up by 1.27 eV, which makes the least direct gap 3.82 eV, as in HSE06. That is also its band gap, to within 0.02 eV.", "The transition across r²SCAN's least direct gap, at a point near k = (0.33, 0.33, 0.11), is weak: its Kane energy 2|p|²/m is 0.03 eV, as a mean over polarisations (0.00 across c and 0.09 along c). The first transition at that point whose mean Kane energy is 1 eV or more lies 1.70 eV higher.", "Some polarisation reaches 1 per μm at 3.84 eV, and at 3.94 eV all of them do, a spread of 0.10 eV. By axis, it is first reached at 3.94 eV across c and 3.84 eV along c.", "Up to 11 eV, the mean ε₂, smoothed by 0.1 eV, has 5 peaks, of which the lowest in energy and the most prominent are 3.2 at 4.8 eV, 5.2 at 6.2 eV, 3.7 at 7.3 eV and 3.9 at 7.7 eV.", "Spin–orbit coupling, which is left out, narrows the least direct gap by 0.23 eV, and may move the onsets by as much."]}, "run_times": {"this_property": ["HSE06 single point with band energies (9 atoms, 81 k-points, bands at 5 k-points): 57 s on 16 vCPUs (Intel Xeon).", "r²SCAN single point with independent-particle optics (9 atoms, 144 k-points, 78 bands, k·p interpolation between the k-points): 58 s on 4 vCPUs (Intel Xeon).", "r²SCAN single point with independent-particle optics (9 atoms, 144 k-points, 1 k-point for the optics, 22 empty bands): 25 s on 4 vCPUs (Intel Xeon).", "Together these used 21 vCPU-minutes."]}}